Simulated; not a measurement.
{"film": "amorphous In–Ga–Zn oxide (In:Ga:Zn = 3:2:1)", "defect": "one added H", "series": "Added H atoms in amorphous In–Ga–Zn oxide (In:Ga:Zn = 3:2:1), from site to site", "method": "Plane-wave PAW DFT in our DFT code, at the one k-point (¼, ¼, ¼) and at the film's own fixed lattice. r²SCAN found the structures, with the middle of a smooth cutoff at 330 eV in the searches and then at 540 eV. HSE06, DD-PBE0 and HISS are single points at those structures, at 510 eV. DD-PBE0 has 1/ε∞ = 0.267 of exact exchange, by the film's calculated ε∞, and HISS is a double range-separated hybrid. An even number of electrons was relaxed without spin, and then tested for a lower magnetic state in r²SCAN, but in the hybrids only at saddles with a narrow gap. \"HSE06, relaxed\" is no single point, but has each structure converged again in HSE06. At each charge DFT relaxed starting structures about the site, and for a full shell that stayed there a learned potential proposed more. The lowest form at the site was taken, which needn't be the lowest in the cell. Where hops were searched, it then settled, step by step, into any lower minimum that it reaches with its electrons kept, either over less than 0.2 eV or, if that minimum is no hop away, by a way no higher than its lowest hop. Values are for the settled form unless they say otherwise. H was searched throughout one sphere, of radius 3.5 Å about an O, so its forms lie at different places. At +1 it's a hydroxyl. At −1 it was searched as H⁻ on metal, and separately as a hydroxyl beside two electrons that metals trap within 4.2 Å of the H, and a level takes the lower of those in each method unless it says otherwise. That second search mostly began by drawing two metals together as the O between them made way. It had no learned potential, hops or settling, so how fast its form arises is unknown, and charge 0 wasn't started from it. A hop moves an O or H by over 1.5 Å to another site, or changes what an H is bonded to. It keeps any trapped electrons at every minimum and saddle on its way, and in r²SCAN has a barrier back of at least 0.15 eV. Its barrier is r²SCAN's highest saddle over the start, with no zero-point energy or correction for images. Where it has several, those within 0.1 eV of that one were tested too, and some lower ones, as where its prefactor is large. Its rate adds the waiting time over any of them that lengthens the wait by a quarter or more in some method. An untested one may still be the slowest. A rate is along that one way, and counts no time in any minimum but the start. A hop's end may fall further. A single hop may be undone, so these aren't the activation energies of diffusion. Climbing-image nudged elastic bands (NEBs) ran towards the likeliest neighbouring minima. A saddle was sought at each hump, and any that converged was relaxed down both sides, until saddles, or NEBs with no hump, joined the two ends, or a few rounds had run. The lowest hops found are given, with each sort of end in turn. Rates are from harmonic transition-state theory with quantum modes and no thermal expansion, times Skodje and Truhlar's tunnelling factor for a parabolic barrier. A prefactor is one saddle's rate divided by exp(−barrier/kT), so it includes the zero-point energy, which the barrier leaves out. Every method's rate has r²SCAN's prefactor, in which any other mode within 15 cm⁻¹ of zero counts as 15. The modes are the whole cell's, at the lower cutoff. Structures and charges are r²SCAN's. In, Ga and Zn count as bonded to O within 2.65, 2.35 and 2.5 Å, and to H within 2.45, 2.2 and 2.25. A bond to O is broken or made if it passes that by 0.15 Å on both sides. Coordinates are in Å from the O, the vacant site, the H or the middle of two H.", "film's_making": "The film is modelled by 8 cubic, periodic and stoichiometric cells of 174 atoms, with no surface and no hydrogen of their own. A learned potential cooled each from a melt, at 10 K/ps from 1,900 to 700 K, at no pressure. r²SCAN relaxed the cells to zero pressure, though a cube keeps a shear stress of about 1 GPa, and aged them: it put a vacancy (neutral, and +2) or a proton at each O, or a hydride beside each metal atom, relaxed, undid that and relaxed again, and kept any form that was over 0.04 eV lower with no O–O or metal–metal bond. A wider search can still find lower ones. A sputtered or ALD film isn't made so, and its structure may differ.", "known_errors": "At 34 sites r²SCAN's search was repeated with twice the effort and another seed. Of their 50 lowest barriers, 37 stayed within 0.05 eV. The rest moved by a median of 24%, and three several-fold, mostly as the defect began in another form. At the full cutoff and with opposite finite differences, 12 hops' r²SCAN prefactors moved by 0.08 of a decade (root mean square; 20%), but the harmonic approximation itself wasn't tested. Converged again in cells eight times as large, in r²SCAN at the lower cutoff, 61 barriers moved by 0.10 eV (root mean square; 12% of their mean), and most where the defect rearranges the film widely. Nine more had saddles whose filled level lay over r²SCAN's conduction edge or within 0.3 eV of it, and at least four of those ionised. Even with their electrons kept at the defect, the nine fell by 25% on average (17% in HSE06 at those structures), and two by over 75%. At the same structures, 31 r²SCAN barriers differed in VASP by 0.05 eV (root mean square; 6%). Against the RPA at the same structures, 36 barriers of defects with H were on average 12% lower in r²SCAN, and 7 to 8% in HSE06 and DD-PBE0, while HISS's scattered by 12%. For 24 of bare vacancies, the root mean square difference was 5% in HSE06 and DD-PBE0, 10% in r²SCAN and 14% in HISS. ", "lab_check": "We found no measurement of single hops in a film, or of H⁻'s, so only H⁺'s long-range diffusion was tested. For H⁺ in crystalline In₂O₃, HSE06's diffusivity at 450 °C was 6 times the measured one, within our bar of 30 times, but its activation energy was 44% (0.21 eV) too high, which misses our bar of 25%. In amorphous InGaZnO₄, HSE06's diffusivity (a geometric mean of eight cells) was off from four measured ones by a factor of 12 (from the logarithms' root mean square), within the bar of 30, being about 12 times too low at 100 °C and 19 times too high at 400. Its activation energy was 54% (0.44 eV) over the slope through those four, which misses the bar of 25%, and the other methods' were 46 to 68% over. The search was widened after the first comparison, in which HSE06 had a factor of 14 and 61%. The four are from one study, by way of a later paper's figure, of films rich in H whose ratio we took to be 1:1:1, and don't lie on one line: deuterium's slope up to 200 °C is 0.89 eV, and H's from 300 °C is 1.29. In crystalline ZnO, where we set no bar as measured slopes disagree, HSE06's diffusivity at 300 °C was about 85 times two measured ones, which traps may lower. Models of films' anneals and transistors' drift that were built on like calculations have missed their tests against measurements.", "cell": {"atoms": "In36 Ga24 Zn12 O102", "side_Å": 13.08, "film's_density_g/cm³": 6.15}, "site": "cell 2, site 82, an O that was chosen at random, apart from its cell's others", "charges": [{"charge": "+1", "start": {"hydrogen_is": "a hydroxyl", "hydrogen": [{"nearest_O_Å": 0.972, "next_O_Å": 2.4, "between_those_O_Å": 3.18, "nearest_O's_metals": "Ga at 1.85 Å (4 O), Zn at 2.18 Å (5 O)", "Bader_charge_e": 0.61}]}, "search": "18 relaxations at neighbouring places, 37 NEBs and 49 saddles", "hops": [{"hop": "the proton moves to another O", "saddles_on_the_way": 2, "H_moves_Å": [2.37], "film's_change": {"furthest_move": "O by 0.63 Å", "move_over_0.5_Å": "1 O", "bonds_made": "1 In–O"}, "saddle": {"its_unstable_mode_moves_most": "H", "hydrogen": [{"nearest_O_Å": 1.135, "next_O_Å": 1.34, "between_those_O_Å": 2.45, "nearest_O's_metals": "Ga at 1.84 Å (4 O), In at 2.05 Å (5 O)", "Bader_charge_e": 0.62}], "atoms_within_3.5_Å_of_the_moving_H_xyz": "H 0.00 0.00 0.00; O 1.08 -0.13 0.32; O -1.10 0.17 -0.75; In 1.42 -1.21 -1.38; Ga -1.49 1.79 -0.11; Ga 2.07 0.69 1.65; O 0.08 2.82 -0.20; O 0.92 -2.94 -0.35; O -0.10 -1.30 -2.82; O 0.81 0.74 2.97; Zn -2.26 -0.73 -2.18; In 1.83 2.32 -1.32; O 1.97 0.55 -2.52; O -1.69 2.29 1.67", "imaginary_wavenumber_cm⁻¹": 632}, "end": {"hydrogen_is": "a hydroxyl", "hydrogen": [{"nearest_O_Å": 0.969, "next_O_Å": 2.28, "between_those_O_Å": 2.63, "nearest_O's_metals": "Ga at 1.88 Å (4 O), In at 2.12 Å (6 O)", "Bader_charge_e": 0.59}]}, "end_over_the_start_eV": {"r²SCAN": 0.27, "HSE06": 0.32, "DD-PBE0": 0.31, "HISS": 0.29, "HSE06, relaxed": 0.31}, "barrier_eV": {"r²SCAN": 0.56, "HSE06": 0.58, "DD-PBE0": 0.59, "HISS": 0.61, "HSE06, relaxed": 0.58}, "barrier's_range_across_methods": {"eV": 0.04, "percent_of_their_mean": 8}, "zero-point_change_eV": -0.1, "rates": {"100 °C": {"prefactor_THz": 200.0, "log10_of_the_rate_per_second": {"r²SCAN": 6.7, "HSE06": 6.4, "DD-PBE0": 6.4, "HISS": 6.1, "HSE06, relaxed": 6.4}, "range_in_decades": 0.6, "H's_rate_over_D's": 3.6}, "250 °C": {"prefactor_THz": 75.0, "log10_of_the_rate_per_second": {"r²SCAN": 8.4, "HSE06": 8.3, "DD-PBE0": 8.2, "HISS": 8.0, "HSE06, relaxed": 8.3}, "range_in_decades": 0.4, "H's_rate_over_D's": 2.6}, "400 °C": {"prefactor_THz": 44.0, "log10_of_the_rate_per_second": {"r²SCAN": 9.4, "HSE06": 9.3, "DD-PBE0": 9.3, "HISS": 9.1, "HSE06, relaxed": 9.3}, "range_in_decades": 0.3, "H's_rate_over_D's": 2.1}}}, {"hop": "the proton moves to another O", "saddles_on_the_way": 1, "H_moves_Å": [1.41], "film's_change": {"furthest_move": "O by 0.35 Å", "bonds_made": "1 In–O"}, "saddle": {"its_unstable_mode_moves_most": "H", "hydrogen": [{"nearest_O_Å": 1.178, "next_O_Å": 1.35, "between_those_O_Å": 2.5, "nearest_O's_metals": "Ga at 1.91 Å (4 O), Zn at 2.07 Å (4 O), In at 2.21 Å (5 O)", "Bader_charge_e": 0.63}], "atoms_within_3.5_Å_of_the_moving_H_xyz": "H 0.00 0.00 0.00; O -0.81 -0.83 0.19; O 0.73 1.01 -0.51; Ga -2.34 0.19 -0.32; Zn -0.04 0.62 -2.35; O -2.19 1.46 1.05; Ga 0.77 2.74 0.04; O -1.96 0.88 -1.94; Zn -0.84 -2.12 1.81; O -0.04 -1.42 -2.57; In -0.76 -2.66 -1.06; O 3.00 -1.70 -0.36", "imaginary_wavenumber_cm⁻¹": 941}, "end": {"hydrogen_is": "a hydroxyl", "hydrogen": [{"nearest_O_Å": 0.974, "next_O_Å": 2.55, "between_those_O_Å": 3.42, "nearest_O's_metals": "Ga at 1.95 Å (4 O), Zn at 2.10 Å (4 O), In at 2.24 Å (5 O)", "Bader_charge_e": 0.61}]}, "end_over_the_start_eV": {"r²SCAN": 0.31, "HSE06": 0.38, "DD-PBE0": 0.38, "HISS": 0.41, "HSE06, relaxed": 0.4}, "barrier_eV": {"r²SCAN": 0.64, "HSE06": 0.67, "DD-PBE0": 0.69, "HISS": 0.8, "HSE06, relaxed": 0.68}, "barrier's_range_across_methods": {"eV": 0.16, "percent_of_their_mean": 23}, "zero-point_change_eV": -0.13, "rates": {"100 °C": {"prefactor_THz": 160.0, "log10_of_the_rate_per_second": {"r²SCAN": 5.6, "HSE06": 5.1, "DD-PBE0": 4.8, "HISS": 3.5, "HSE06, relaxed": 5.0}, "range_in_decades": 2.1, "H's_rate_over_D's": 4.9}, "250 °C": {"prefactor_THz": 39.0, "log10_of_the_rate_per_second": {"r²SCAN": 7.4, "HSE06": 7.1, "DD-PBE0": 6.9, "HISS": 5.9, "HSE06, relaxed": 7.0}, "range_in_decades": 1.5, "H's_rate_over_D's": 3.1}, "400 °C": {"prefactor_THz": 19.0, "log10_of_the_rate_per_second": {"r²SCAN": 8.5, "HSE06": 8.2, "DD-PBE0": 8.1, "HISS": 7.3, "HSE06, relaxed": 8.2}, "range_in_decades": 1.2, "H's_rate_over_D's": 2.5}}}, {"hop": "the proton moves to another O", "saddles_on_the_way": 1, "H_moves_Å": [2.88], "film's_change": {"furthest_move": "O by 0.79 Å", "move_over_0.5_Å": "1 O", "bonds_broken": "1 Zn–O", "bonds_made": "1 In–O"}, "saddle": {"its_unstable_mode_moves_most": "H", "hydrogen": [{"nearest_O_Å": 1.088, "next_O_Å": 1.35, "between_those_O_Å": 2.38, "nearest_O's_metals": "Ga at 1.85 Å (5 O), In at 2.17 Å (5 O), In at 2.21 Å (5 O)", "Bader_charge_e": 0.63}], "atoms_within_3.5_Å_of_the_moving_H_xyz": "H 0.00 0.00 0.00; O 0.62 -0.45 -0.77; O -0.61 1.04 0.61; Zn -2.04 0.23 -0.56; In 2.19 -0.31 0.72; In 0.64 1.53 -1.76; O -1.69 -1.82 -0.70; Ga 0.40 -2.10 -1.58; O -1.47 1.28 -2.14; O 1.44 -2.12 1.46; O 2.56 1.40 -0.54; Ga -0.83 2.46 1.71; O 2.17 0.09 2.68", "imaginary_wavenumber_cm⁻¹": 244}, "end": {"hydrogen_is": "a hydroxyl", "hydrogen": [{"nearest_O_Å": 1.046, "next_O_Å": 1.48, "between_those_O_Å": 2.51, "nearest_O's_metals": "Ga at 1.84 Å (4 O), In at 2.18 Å (6 O), In at 2.37 Å (6 O)", "Bader_charge_e": 0.63}]}, "end_over_the_start_eV": {"r²SCAN": 0.61, "HSE06": 0.67, "DD-PBE0": 0.67, "HISS": 0.67, "HSE06, relaxed": 0.67}, "barrier_eV": {"r²SCAN": 1.09, "HSE06": 1.07, "DD-PBE0": 1.07, "HISS": 1.03, "HSE06, relaxed": 1.08}, "barrier's_range_across_methods": {"eV": 0.06, "percent_of_their_mean": 5}, "zero-point_change_eV": -0.04, "rates": {"100 °C": {"prefactor_THz": 8.7, "log10_of_the_rate_per_second": {"r²SCAN": -1.7, "HSE06": -1.5, "DD-PBE0": -1.4, "HISS": -1.0, "HSE06, relaxed": -1.7}, "range_in_decades": 0.8, "H's_rate_over_D's": 2.2}, "250 °C": {"prefactor_THz": 5.2, "log10_of_the_rate_per_second": {"r²SCAN": 2.2, "HSE06": 2.4, "DD-PBE0": 2.5, "HISS": 2.8, "HSE06, relaxed": 2.3}, "range_in_decades": 0.5, "H's_rate_over_D's": 1.9}, "400 °C": {"prefactor_THz": 3.7, "log10_of_the_rate_per_second": {"r²SCAN": 4.4, "HSE06": 4.6, "DD-PBE0": 4.6, "HISS": 4.9, "HSE06, relaxed": 4.5}, "range_in_decades": 0.4, "H's_rate_over_D's": 1.7}}}]}, {"charge": "−1", "start": {"hydrogen_is": "H on metal", "hydrogen": [{"nearest_O_Å": 2.131, "its_metals": "In at 1.74 Å (5 O), In at 2.00 Å (6 O)", "Bader_charge_e": -0.41}]}, "search": "22 relaxations at neighbouring places, 13 NEBs and 20 saddles", "ionising": "It can give electrons to the conduction band, as it becomes a hydroxyl. In r²SCAN the lowest such way found has its top 0.97 eV over the start. That is only an upper bound, and has no rate, since the band lies well over its true edge at this k-point.", "hops": [{"hop": "H moves among the metals", "saddles_on_the_way": 2, "H_moves_Å": [4.38], "film's_change": {"furthest_move": "O by 0.69 Å", "move_over_0.5_Å": "1 O", "bonds_broken": "3 In–O and 1 Zn–O"}, "saddle": {"its_unstable_mode_moves_most": "H", "hydrogen": [{"nearest_O_Å": 2.359, "its_metals": "In at 2.15 Å (5 O), In at 2.23 Å (6 O)", "Bader_charge_e": -0.5}], "atoms_within_3.5_Å_of_the_moving_H_xyz": "H 0.00 0.00 0.00; In -1.83 0.52 -1.01; In 1.74 0.48 -1.30; O 1.32 -1.65 -1.06; O -0.02 1.66 -1.68; In -0.55 -2.30 -0.69; O -2.24 -1.28 0.07; Ga 1.67 0.54 2.17; O 0.59 1.96 1.99; O -1.96 2.05 0.36; In -0.03 2.91 0.21; O 2.80 0.67 0.67; O 1.48 -1.30 2.26; O -1.28 -0.96 -2.56", "imaginary_wavenumber_cm⁻¹": 108}, "end": {"hydrogen_is": "H on metal", "hydrogen": [{"nearest_O_Å": 2.421, "its_metals": "In at 1.89 Å (4 O), In at 1.96 Å (5 O)", "Bader_charge_e": -0.45}]}, "end_over_the_start_eV": {"r²SCAN": 0.51, "HSE06": 0.41, "DD-PBE0": 0.41, "HISS": 0.31, "HSE06, relaxed": 0.41}, "barrier_eV": {"r²SCAN": 0.73, "HSE06": 0.66, "DD-PBE0": 0.65, "HISS": 0.63, "HSE06, relaxed": 0.65}, "barrier's_range_across_methods": {"eV": 0.1, "percent_of_their_mean": 16}, "zero-point_change_eV": -0.03, "other_saddles_that_slow_it": [{"over_r²SCAN's_highest_eV": {"r²SCAN": -0.01, "HSE06": -0.02, "DD-PBE0": -0.03, "HISS": -0.09}, "imaginary_wavenumber_cm⁻¹": 85, "zero-point_change_eV": -0.01, "prefactor_THz": {"100 °C": 4.3, "250 °C": 3.9, "400 °C": 3.6}}], "rates": {"100 °C": {"prefactor_THz": 9.3, "log10_of_the_rate_per_second": {"r²SCAN": 2.7, "HSE06": 3.8, "DD-PBE0": 3.9, "HISS": 4.4, "HSE06, relaxed": 3.9}, "range_in_decades": 1.7, "H's_rate_over_D's": 1.5}, "250 °C": {"prefactor_THz": 7.1, "log10_of_the_rate_per_second": {"r²SCAN": 5.4, "HSE06": 6.2, "DD-PBE0": 6.3, "HISS": 6.7, "HSE06, relaxed": 6.3}, "range_in_decades": 1.3, "H's_rate_over_D's": 1.3}, "400 °C": {"prefactor_THz": 6.2, "log10_of_the_rate_per_second": {"r²SCAN": 7.0, "HSE06": 7.5, "DD-PBE0": 7.6, "HISS": 8.0, "HSE06, relaxed": 7.6}, "range_in_decades": 1.0, "H's_rate_over_D's": 1.2}}, "notes": ["Its rates, and H's over D's (in r²SCAN), count the other saddle given too, while the barrier and the prefactor beside them are those of r²SCAN's highest alone. A height over it is from single points at both saddles, as the search left them, with spin tested only at a narrow gap. Relaxed HSE06 takes HSE06's."]}, {"hop": "from H on metal to a hydroxyl", "saddles_on_the_way": 1, "H_moves_Å": [1.29], "film's_change": {"furthest_move": "In by 1.02 Å", "move_over_0.5_Å": "1 In, 2 O and 1 Ga", "bonds_broken": "4 In–O", "bonds_made": "2 In–O and 2 Ga–O"}, "saddle": {"its_unstable_mode_moves_most": "H", "hydrogen": [{"nearest_O_Å": 1.286, "next_O_Å": 2.6, "between_those_O_Å": 2.84, "nearest_O's_metals": "Ga at 1.93 Å (4 O), Ga at 1.96 Å (5 O), Zn at 2.27 Å (5 O)", "Bader_charge_e": 0.02}], "atoms_within_3.5_Å_of_the_moving_H_xyz": "H 0.00 0.00 0.00; O 1.00 -0.61 0.53; In -1.67 1.16 -0.13; In -0.01 -0.77 -1.93; Ga -0.15 -1.01 2.03; Ga 2.37 0.71 0.04; O 1.60 0.73 -1.91; O -1.63 0.06 2.11; O 1.98 2.40 0.50; O -2.05 -0.13 -2.41; O -0.60 -2.82 -1.42; O -1.18 2.64 -1.65; Zn 2.57 -2.12 -0.08; O 1.79 -2.09 -2.01; O -0.25 -2.84 1.88", "imaginary_wavenumber_cm⁻¹": 1241}, "end": {"hydrogen_is": "a hydroxyl", "hydrogen": [{"nearest_O_Å": 0.989, "next_O_Å": 2.65, "between_those_O_Å": 3.04, "nearest_O's_metals": "Ga at 1.98 Å (5 O), Ga at 2.18 Å (5 O), Zn at 2.26 Å (5 O)", "Bader_charge_e": 0.46}], "trapped_electrons": {"of_the_highest_filled_level": "In with 5 O has 13% (and gains 0.53 e), In with 4 O has 13% (and gains 0.41 e)", "closest_of_those_metals": "In–In at 2.94 Å, against 3.42 in the perfect film"}}, "end_over_the_start_eV": {"r²SCAN": 0.47, "HSE06": 0.48, "DD-PBE0": 0.52, "HISS": 0.76, "HSE06, relaxed": 0.47}, "barrier_eV": {"r²SCAN": 0.88, "HSE06": 0.93, "DD-PBE0": 0.97, "HISS": 1.16, "HSE06, relaxed": 0.93}, "barrier's_range_across_methods": {"eV": 0.28, "percent_of_their_mean": 29}, "zero-point_change_eV": -0.09, "rates": {"100 °C": {"prefactor_THz": 1400.0, "log10_of_the_rate_per_second": {"HSE06": 2.5, "DD-PBE0": 2.0, "HISS": -0.6, "HSE06, relaxed": 2.5}, "range_in_decades": 3.1, "H's_rate_over_D's": 3.9}, "250 °C": {"prefactor_THz": 420.0, "log10_of_the_rate_per_second": {"HSE06": 5.6, "DD-PBE0": 5.3, "HISS": 3.4, "HSE06, relaxed": 5.6}, "range_in_decades": 2.2, "H's_rate_over_D's": 2.3}, "400 °C": {"prefactor_THz": 270.0, "log10_of_the_rate_per_second": {"HSE06": 7.4, "DD-PBE0": 7.2, "HISS": 5.7, "HSE06, relaxed": 7.4}, "range_in_decades": 1.7, "H's_rate_over_D's": 1.9}}, "notes": ["At the saddle, in r²SCAN, the highest filled level lies over the conduction edge or within 0.3 eV of it, so in a larger cell the band may take its electrons.", "At the end, in r²SCAN, the highest filled level lies over the conduction edge or within 0.3 eV of it, so in a larger cell the band may take its electrons."]}]}], "note_on_the_runs": "A run of rough relaxations has up to four, with the time of all and the steps of the longest.", "run_times": ["rough r²SCAN relaxations of a search, in our DFT code, 11 runs (175 atoms): 87 to 629 s each on 8 vCPUs (AMD EPYC, Intel Xeon).", "rough r²SCAN bands, with their saddles and descents, in our DFT code, 50 runs (175 atoms): 227 to 2,577 s each on 8 vCPUs (AMD EPYC, Intel Xeon).", "r²SCAN saddle search and single point, in our DFT code, 6 runs (175 atoms): 242 to 541 s each on 8 vCPUs (AMD EPYC, Intel Xeon).", "single points in HSE06, DD-PBE0, HISS, with the search for lower states, in our DFT code, 10 runs (175 atoms): 38 to 99 s each on one H200.", "HSE06 saddle search and single point, in our DFT code, 5 runs (175 atoms): 27 to 34 s each on one H200.", "r²SCAN relaxation and single point, in our DFT code, 5 runs (175 atoms): 154 to 196 s each on 8 vCPUs (AMD EPYC).", "HSE06 relaxation and single point, in our DFT code, 5 runs (175 atoms): 21 to 24 s each on one H200.", "the whole cell's rough r²SCAN force constants, by finite differences, in our DFT code, 7 runs (175 atoms): 182 to 233 s each on one H200.", "the whole cell's rough r²SCAN force constants, by finite differences, in our DFT code (175 atoms): 237 s on one H100.", "single points in r²SCAN, HSE06, DD-PBE0, HISS, with the search for lower states, in our DFT code, 2 runs (175 atoms): 43 to 46 s each on one H100."]}